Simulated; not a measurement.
{"material": "A free film of β (C2/m) Ga2O3 with (-201) faces, 2 layers of cations thick, at its crystal's own lattice, bare", "series": ["A free film of β (C2/m) Ga2O3 with (-201) faces, at its crystal's own lattice, bare. What changes is the thickness."], "method": "Plane-wave PAW DFT in VASP 6.6.1, with static nuclei and a 600 eV cutoff, on a neutral periodic film of Ga4O6 with 14 Å of vacuum and a dipole correction. It was cut from the crystal's r²SCAN+rVV10 structure (indexed on a cell of 12.246, 3.042 and 5.813 Å at 90.0°, 103.8° and 90.0°), with a face of 3.042 × 7.527 Å at 78.3°. Energies are on a 4×2 k-mesh that is shifted off Γ. Levels are on a 6×2 one with Γ, which can miss a band's edge, and so are HSE06's energies, as differences from r²SCAN+rVV10's. One-shot HSE06 is HSE06's energy and levels on r²SCAN+rVV10's orbitals, without self-consistency. There is no vibrational energy, substrate or electrode. The learned potential PET-MAD, with an electrostatic term of ours, relaxed 178 arrangements of a face on 1 cut between the layers of cations, with the inside held, and then 37 whole films. It also relaxed 1 start made from the forms that like films take at another thickness or strain, in a smaller cell or in a like compound. With steps from PET-MAD, r²SCAN+rVV10 relaxed 2 structures, and this is the lowest. The others ended +0.76 eV from it. One that only DFT keeps may have little or no barrier against leaving its phase. No larger cell was searched, and no other phase unless this film or a like one fell into it. Every atom was free, with no symmetry. The other functionals' values are single points on that structure and on its crystal's. By our own marks, a film keeps its phase if at most a twentieth of its middle layers' bonds break, as few are new, and as vectors they lie within 0.35 Å of the crystal's on average. A bond that moves by over 1.2 Å counts as broken.", "known_errors": ["r²SCAN+rVV10's bare surface energies, as means over Wulff shapes, against 17 measured on oxides, nearly all by calorimetry on powders: 28% off on average (our mark is 25%), and 7 are too large in size; the changes between them are 79% off (mark 50%), and 37 of 49 go the right way. This missed our marks. The measurements disagree too: monoclinic ZrO2 has 3.45 J/m² by its heat of solution (Radha et al., 2009), and 1.93 by that of adsorbing water (Drazin and Castro, 2015).", "r²SCAN+rVV10's shifts of the outer atoms, against 18 from diffraction on TiO2, Al2O3, MgO and ZnO: 64% off on average (our mark is 40%), and 12 are too large in size; 16 of 18 have the right sign. This missed our marks.", "The crystals' ionisation energies in HSE06, one-shot or self-consistent, against 9 from photoemission on oxides and GaN: 7% off on average (our mark is 10%), and 3 are too large in size; the changes between them are 71% off (mark 50%), and 24 of 27 go the right way. This missed our marks.", "A search with twice the effort, from another seed, found a lower form, by over 0.02 J/m², in 0 of 40 bare films that keep their phase. The largest gain was 0.00 J/m², or 0% of their mean surface energy.", "The records give the forms so found, but a film with no such start may have missed as much.", "In PBEsol, Quantum ESPRESSO's energies for each area differ from VASP's by 1.1% on average, in 82 of our bare films.", "On average over the 11 of our bare Ga2O3 films that had both, one-shot HSE06 differs from self-consistent HSE06 by 0.3% in the energy for each area, +0.09 eV (+1.2%) in the ionisation energy and +0.02 eV (+0.5%) in the gap."], "doubts": ["Some of these results are doubtful; see the notes after them."], "thickness_at_the_crystal's_density_nm": 0.47, "r²SCAN+rVV10_phase": "Of the 12 bonds that its middle has as cut, it has broken 6, and it has made 1 new. As vectors they lie 1.04 Å from the crystal's. The coordination there is 4.4. So it has left its phase, as it was cut.", "energies": {"about": "The film's energy over that of its crystal, for the area of its two faces, so it's their mean.", "excess_energy_J_per_m2": {"r²SCAN+rVV10": 1.059, "r²SCAN": 0.847, "PBEsol": 0.718, "LDA": 0.923, "one-shot HSE06": 0.682, "HSE06": 0.681, "spread_as_percent_of_the_main_value": 36}, "the_compound's_usual_phase": "β (C2/m)", "the_film's_energy_over_that_phase's_crystal_meV_per_cation": {"r²SCAN+rVV10": 741.4, "r²SCAN": 592.4, "PBEsol": 502.5, "LDA": 645.6, "one-shot HSE06": 477.5, "HSE06": 476.7}}, "r²SCAN+rVV10_stress": {"about": "The film's stress beyond its crystal's, as the mean of its two faces. It's positive where a face would shrink, and x is along the cell's first axis.", "excess_stress_N_per_m": {"xx": 1.63, "yy": -0.81, "xy": 0.0}}, "levels_eV": {"the_top's_vacuum_over_the_bottom's": {"r²SCAN+rVV10": -1.27, "r²SCAN": -1.28, "PBEsol": -1.17, "LDA": -1.17, "HSE06": -1.36}, "about_the_edges": "Against the vacuum beside each face. The film's own edges are its last filled and first empty levels, wherever in the film they lie.", "the_film's_own_edges": {"r²SCAN+rVV10": {"top": {"ionisation_energy": 6.98, "electron_affinity": 4.33}, "bottom": {"ionisation_energy": 8.25, "electron_affinity": 5.6}, "gap": 2.65}, "one-shot HSE06": {"top": {"ionisation_energy": 7.88, "electron_affinity": 4.05}, "bottom": {"ionisation_energy": 9.15, "electron_affinity": 5.31}, "gap": 3.83}, "HSE06": {"top": {"ionisation_energy": 7.74, "electron_affinity": 3.96}, "bottom": {"ionisation_energy": 9.1, "electron_affinity": 5.32}, "gap": 3.78}}}, "r²SCAN+rVV10_structure": {"about": "Coordinations are Hoppe's effective ones, with their weighted bond lengths. An anion's charge is Bader's, with its hydrogens'. A face's anions are those down to 1.2 Å under its outer layer of cations.", "space_group_within_0.05_A": "Cm", "its_cut_leaves_two_like_faces": true, "the_crystal": {"coordination": 4.9, "bond_A": 1.931, "bader_charge_e": 1.96, "anions": ["4 O on 3 cations at 1.89 Å, -1.30 e", "2 O on 4 cations at 2.01 Å, -1.31 e"]}, "layers_of_cations_from_the_top": {"coordination": [4.9, 3.8], "bond_A": [1.964, 1.832], "bader_charge_e": [1.92, 1.9]}, "each_face's_anions_and_any_foreign_ones_inside": {"top": ["3 O on 3 cations at 1.92 Å, -1.27 e"], "bottom": ["1 O on 2 cations at 1.76 Å, -1.23 e", "1 O on 3 cations at 1.88 Å, -1.29 e", "1 O on 4 cations at 2.01 Å, -1.32 e"]}, "cell_A": [[3.042, 0.0, 0.0], [1.521, 7.371, 0.0], [0.0, 0.0, 18.7]], "fractional_positions": {"O": "0.5244 0.8470 0.6267; 0.6889 0.5178 0.5959; 0.8825 0.1305 0.5346; 0.0469 0.8017 0.5073; 0.2323 0.4303 0.4640; 0.5932 0.7089 0.3733", "Ga": "0.1043 0.6874 0.6039; 0.4629 0.9700 0.5385; 0.7608 0.3733 0.5153; 0.1141 0.6670 0.4174"}}, "notes_on_the_results": {"doubts": ["This film has left the phase that it was cut from, so its values are those of what it became, and its energy for each area isn't that phase's surface energy. "]}, "run_times": ["a crystal's r²SCAN+rVV10 relaxation in VASP, with steps from PET-MAD, 2 runs (10 atoms): 616 to 629 s each on 16 vCPUs (AMD EPYC).", "a search of the faces with the learned potential PET-MAD, 2 runs (10 atoms): 69 to 86 s each on 16 vCPUs (AMD EPYC, Intel Xeon).", "a film's r²SCAN+rVV10 relaxation in VASP, with steps from PET-MAD, 3 runs (10 atoms): 294 to 2,147 s each on 8 vCPUs (Intel Xeon).", "relaxations with the learned potential PET-MAD (10 atoms): 28 s on 8 vCPUs (AMD EPYC).", "a film's single points in VASP, in r²SCAN+rVV10, r²SCAN, PBEsol and the LDA, with Bader's charges by critic2 (10 atoms): 585 s on 8 vCPUs (Intel Xeon).", "a film's one-shot HSE06 single point in VASP, after one in r²SCAN+rVV10 (10 atoms): 139 s on 16 vCPUs (AMD EPYC).", "a film's HSE06 single point in VASP, after one in r²SCAN+rVV10 (10 atoms): 671 s on 16 vCPUs (Intel Xeon).", "a crystal's single points in VASP, in r²SCAN+rVV10, r²SCAN, PBEsol and the LDA, with Bader's charges by critic2 (10 atoms): 376 s on 8 vCPUs (Intel Xeon).", "a crystal's one-shot HSE06 single point in VASP, after one in r²SCAN+rVV10, 2 runs (10 atoms): 211 to 464 s each on 16 vCPUs (AMD EPYC, Intel Xeon).", "a crystal's HSE06 single point in VASP, after one in r²SCAN+rVV10, 2 runs (10 atoms): 3,597 to 6,124 s each on 32 vCPUs (AMD EPYC).", "a crystal's single points in VASP, in r²SCAN+rVV10, r²SCAN, PBEsol and the LDA, with Bader's charges by critic2 (10 atoms): 281 s on 16 vCPUs (Intel Xeon)."]}